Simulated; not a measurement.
{"formula": "BaZrO3", "space_group": "Imma", "property": "Seebeck coefficient against doping and temperature", "of": {"carriers": "holes"}, "method": {"name": "Boltzmann equation at a constant relaxation time, on HSE06's bands with spin–orbit coupling, as our own script fitted them to its levels and r²SCAN's", "program": "The DFT code and BoltzTraP2 26.3.1", "known_error": "In our only tests with gaps over 1 eV in r²SCAN, on three oxides and TiCoSb, whose gaps reach 2.2 eV, it fell short of all 14 measured coefficients, typically by a third."}, "notes": ["BoltzTraP2 interpolated the bands from 352 k-points that symmetry leaves distinct, and misses further points near the edges by about 1 meV.", "Each mass is that of one parabolic band with as many holes and the same conductivity or Seebeck coefficient.", "The values without an axis are for grains of all orientations side by side.", "While one sign of carrier conducts, the coefficient depends on how the relaxation time changes with energy, and not on its length. The second set of values has scattering in proportion to the density of states, which in doped crystals missed measurements by more, nearly always falling short, and sometimes had the wrong sign.", "Doping only moves the Fermi level in the static crystal's bands, which is crude at 10²¹ per cm³. Phonon drag and polarons are left out, and whether the crystal can be so doped or so heated isn't calculated.", "The remaining notes are on the crystal's structure and ground state.", "The gap in r²SCAN is typically 20 to 30% too narrow, by our tests."], "caution": "Some of these results are doubtful; see the notes after them.", "structure": {"cell": {"a": 5.946, "b": 8.408, "c": 5.947}, "sites": [["Ba", "4e", 0, 0.25, 0.5], ["Zr", "4a", 0, 0, 0], ["O", "4e", 0, 0.25, 0.0098], ["O", "8g", 0.25, 0.5049, 0.25]], "relaxed_in": "r²SCAN", "starting_structure": "a calculated one from the Open Quantum Materials Database"}, "values": {"net_doping_per_cm3": [1e+18, 1e+19, 1e+20, 1e+21], "seebeck_coefficient_microvolt_per_K": {"300 K": [740, 542, 346, 158], "600 K": [812, 614, 416, 220], "900 K": [848, 650, 451, 253]}, "seebeck_coefficient_with_scattering_by_density_of_states_microvolt_per_K": {"300 K": [682, 484, 294, 138], "600 K": [789, 590, 393, 204], "900 K": [828, 630, 432, 236]}, "seebeck_coefficient_by_axis_microvolt_per_K": {"a": {"300 K": [739, 540, 344, 157], "600 K": [811, 612, 414, 218], "900 K": [845, 646, 448, 250]}, "b": {"300 K": [745, 546, 349, 160], "600 K": [816, 618, 420, 224], "900 K": [854, 656, 458, 260]}, "c": {"300 K": [739, 540, 344, 157], "600 K": [810, 612, 414, 218], "900 K": [844, 646, 448, 250]}}, "conductivity_over_relaxation_time_1e18_per_ohm_m_s": {"300 K": [0.015, 0.14, 1.4, 14], "600 K": [0.014, 0.14, 1.4, 14], "900 K": [0.013, 0.13, 1.3, 13]}, "conductivity_over_relaxation_time_by_axis_1e18_per_ohm_m_s": {"a": {"300 K": [0.015, 0.15, 1.5, 14], "600 K": [0.014, 0.14, 1.4, 14], "900 K": [0.013, 0.13, 1.3, 13]}, "b": {"300 K": [0.014, 0.14, 1.4, 14], "600 K": [0.014, 0.14, 1.4, 14], "900 K": [0.014, 0.14, 1.4, 14]}, "c": {"300 K": [0.015, 0.15, 1.5, 14], "600 K": [0.014, 0.14, 1.4, 14], "900 K": [0.013, 0.13, 1.3, 13]}}, "fermi_level_below_the_valence_band_top_eV": {"300 K": [-0.15, -0.09, -0.03, 0.05], "600 K": [-0.36, -0.24, -0.12, 0.01], "900 K": [-0.59, -0.41, -0.23, -0.04]}, "conductivity_mass_in_electron_masses": {"300 K": [1.9, 1.9, 1.9, 2.0], "600 K": [2.0, 2.0, 2.0, 2.0], "900 K": [2.1, 2.1, 2.1, 2.1]}, "seebeck_mass_in_electron_masses": {"300 K": [6.8, 6.8, 6.8, 6.6], "600 K": [5.9, 5.9, 5.9, 5.7], "900 K": [5.2, 5.2, 5.2, 5.0]}, "highest_power_factor_over_relaxation_time_1e10_W_per_m_K2_s": {"300 K": 35, "600 K": 67, "900 K": 85}, "doping_at_that_power_factor_per_cm3": {"300 K": 1e+21, "600 K": 1e+21, "900 K": 1e+21}, "seebeck_coefficient_at_that_power_factor_microvolt_per_K": {"300 K": 158, "600 K": 220, "900 K": 253}, "gap_of_these_bands_eV": 4.67}, "ground_state": {"method": "r²SCAN", "program": "dft", "energy_above_hull_meV_per_atom": 0, "magnetic_order": "none"}, "notes_on_the_results": {"notes": ["The bands are r²SCAN's, corrected by a fit to HSE06's own levels at 56 k-points. Near the edges the fit misses a point that is left out of it by about 2 meV, on average.", "The bands have a gap of 4.67 eV, against a gap of 3.71 eV in r²SCAN with spin–orbit coupling.", "Within 0.3 eV of their top, the valence bands have maxima at Γ (one valley, shared by 2 bands), at Γ (one valley, 0.02 eV lower) and at Γ (one valley, shared by 2 bands, 0.23 eV lower).", "The highest power factor is sought among the dopings of 10¹⁷ to 10²¹ per cm³ that give the coefficient the carriers' own sign, and leave the Fermi level within 0.5 eV of the gap. At 300, 600 and 900 K it is still rising at one of those limits.", "The remaining notes are on the crystal's structure and ground state.", "The crystal's relaxation began in space group Pnma with 20 atoms in the primitive cell, and ended within 0.03 Å of the higher symmetry of space group Imma."]}, "run_times": {"this_property": ["r²SCAN+SOC single point with band energies, 4 runs (10 atoms, 4×4×4 k-mesh): from 13 s (bands at 58 k-points) to 21 s (bands at 108 k-points) on 16 vCPUs (AMD EPYC), summing to 70 s.", "r²SCAN+SOC single point with band energies, 2 runs (10 atoms, 4×4×4 k-mesh): 14 s (bands at 3 k-points) and 18 s (bands at 8 k-points) on 4 vCPUs (AMD EPYC).", "Gaussian-process model of a hybrid's correction to the bands, 3 runs: 2 to 3 s each on 4 vCPUs (Intel Xeon), summing to 7 s.", "HSE06+SOC single point with band energies, 2 runs (10 atoms, 3×3×3 k-mesh, light settings): 59 s (bands at 20 k-points) and 72 s (bands at 28 k-points) on 16 vCPUs (AMD EPYC).", "BoltzTraP2, band interpolation and Boltzmann transport (10 atoms, 12 bands, 352 irreducible k-points): 7 s on 4 vCPUs (Intel Xeon).", "BoltzTraP2, band interpolation and search for valleys (10 atoms, 12 bands, 352 irreducible k-points): 4 s on 4 vCPUs (Intel Xeon).", "Together these used 57 vCPU-minutes."]}}